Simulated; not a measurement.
{"formula": "CuAlS2", "space_group": "I-42d", "property": "relaxed structure and ground state", "method": {"name": "PBE0", "program": "dft", "in_general": "The crystal is relaxed with density functional theory in a plane-wave PAW code, using PBE0, a hybrid functional with a quarter of exact exchange, with spin. DFT starts from a learned potential's guess (PET-MAD or PET-OMat) where that lies near the starting structure, and from the starting structure too where the guess goes far. A few collinear magnetic orders are tried wherever a moment survives, and the relaxation keeps the starting symmetry unless such an order lowers it. All this is at 0 K, for perfectly ordered crystals, without zero-point energy, spin–orbit coupling, a Hubbard U or long-range dispersion forces. Here r²SCAN relaxes each crystal first and searches its magnetic orders. PBE0 then relaxes it again on a coarser k-mesh, and its energy is corrected to the usual mesh by the change that r²SCAN shows between the two. In HSE06, where we tested it, that leaves an error of about 2 meV per atom in an insulator, and up to 20 in a metal. Where both functionals give a crystal no moments and a gap of over 0.15 eV, and r²SCAN shows that the coarser mesh displaces its structure, that is corrected in the same way."}, "values": {"volume_Å3_per_atom": 18.64, "density_g_per_cm3": 3.44, "formation_energy_eV_per_atom": -1.001, "band_gap_eV": 3.85, "least_direct_gap_eV": 3.85, "magnetic_order": "none"}, "structure": {"cell": {"a": 5.335, "c": 10.477}, "sites": [["Cu", "4a", 0, 0, 0], ["Al", "4b", 0, 0, 0.5], ["S", "8d", 0.2615, 0.25, 0.125]], "relaxed_in": "PBE0", "starting_structure": "a measured one from the Crystallography Open Database", "before_relaxation": {"space_group": "I-42d", "cell": {"a": 5.334, "c": 10.444}, "sites": [["Cu", "4a", 0, 0, 0], ["Al", "4b", 0, 0, 0.5], ["S", "8d", 0.268, 0.25, 0.125]]}}, "measured": ["Measured at an unlisted temperature: a = 5.334 Å and c = 10.444 Å (Brandt et al., Solid State Communications, 1973; COD 9009930). The relaxed volume is 0.3% larger. In the measured cell, the relaxed fractional coordinates put every atom within 0.04 Å of its measured place."], "notes_on_the_results": {"notes": ["Relaxed CuAlS₂: space group I-42d, 8 atoms in the primitive cell, 18.64 Å³ per atom, 3.44 g/cm³", "Neighbours: Cu has 4 S at 2.33 Å [CuS₄ tetrahedron]. Al has 4 S at 2.26 Å [AlS₄ tetrahedron]. S has 2 Al at 2.26 Å and 2 Cu at 2.33 Å. The shortest Cu–Cu distance is 3.74 Å, Cu–Al 3.74 Å and Al–Al 3.74 Å.", "Formation energy: −1.001 eV per atom, from fcc Cu (space group Fm-3m), fcc Al (space group Fm-3m) and orthorhombic S₈ (space group Fddd).", "Magnetism: no moments.", "r²SCAN had relaxed the crystal to 18.36 Å³ per atom.", "Band gap (PBE0): 3.85 eV, direct, at Γ. On this structure r²SCAN's gap is 2.27 eV, and direct."]}, "run_times": {"this_calculation": ["r²SCAN single point, 4 runs (8 atoms): from 3 s (32 k-points) to 14 s (75 k-points, spin-polarised) on 4 vCPUs, summing to 32 s.", "r²SCAN relaxation (8 atoms, 75 k-points, 4 steps): 14 s on 4 vCPUs (Intel Xeon).", "PBE0 relaxation (8 atoms, 32 k-points, 4 steps): 52 s on 16 vCPUs (Intel Xeon).", "r²SCAN single point with band energies, 2 runs (8 atoms, 75 k-points): 3 s (bands at 3 k-points) and 14 s (bands at 61 k-points) on 4 vCPUs.", "PBE0 single point with band energies (8 atoms, 75 k-points, bands at 2 k-points): 24 s on 16 vCPUs (Intel Xeon).", "Together these used 24 vCPU-minutes."]}}